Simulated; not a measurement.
{"material": "amorphous Ta₅₅Bi₃₅Ti₁₀ oxide", "family": "optical oxide films and glasses", "design": {"base": "Ta", "second": "Ti", "second_percent": 10, "third": "Bi", "third_percent": 35, "fourth": null, "fourth_percent": 0}, "nominal_atomic_percent": {"Bi": 11.29, "O": 67.74, "Ta": 17.74, "Ti": 3.23}, "method": "One cell of this glass, which learned potentials quenched from the melt and DFT then relaxed. One cell's values scatter about the glass's. Springs kept the hot anions from pairing. So fast a quench leaves more disorder than a real glass has, and the composition may really crystallise or unmix. VASP then calculated the cells in r²SCAN+rVV10 at one k-point, without spin. A cell counts as relaxed if no force is over 0.15 eV/Å. A learned potential proposes how the ions follow a strain or a field, and directions in which it slides are pinned. That can leave one cell's modulus a fifth too high. The moduli are Voigt's averages, an upper bound. Neighbours are counted within 1.32 times the cation's usual distance to its three nearest anions, and their means are over the cations. The mean bond length averages each kind of bond's median. The formation energy is from the elements' crystals and molecules, whose runs had their own cutoff and k-meshes, with no correction. The electrons' responses are plain r²SCAN's. ε∞ and the Born charges are from our DFT code, by perturbation theory on a 3×3×3 mesh, and the ions' part of κ from its r²SCAN+rVV10 forces at one k-point. For the charges and the ions' part, our DFT code first relaxed each cell's atoms and volume again, in r²SCAN+rVV10. ε∞, the other values and any relaxed structure shown are of the cells as VASP had relaxed them. The spectrum is VASP's, of independent electrons on a 2×2×2 mesh, with the empty bands raised by HSE06's shift. Tauc's line is fitted where α is 30,000 to 200,000 per cm, and no gap is given where it ends well below the cells' lowest transitions. The index is at 633 nm, from our DFT code's ε∞, with that spectrum's dispersion.", "check_against_measurements": {"summary": "Against measurements on dense films and bulk glasses of oxides and oxynitrides, this method's mean error, and its root-mean-square error in a change, were: density 1% low and 5% (45 cases); Young's modulus 18% low and 21% (29 cases); index 1% high and 3% (34 cases); dielectric constant κ 3% low and 37% (76 cases); Tauc gap 13% low and 23% (31 cases, and 1 with no value). Over amorphous materials of all sorts, they were 1% high and 2% for 50 bond lengths, and 1% high and 13% for 53 coordination numbers. No formation energy or thermal conductivity was compared. Those cases had ε∞, the Born charges and the forces from VASP, so the index and κ with our DFT code's haven't been compared with measurements.", "properties": {"density": {"bar": "met", "least_change_taken_as_resolved": "12%"}, "Young's modulus": {"bar": "missed, with an error in a change of 21% (23% among films), against a bar of 11% and 64% for predicting no change", "least_change_taken_as_resolved": "26%"}, "refractive index": {"bar": "missed, with an error in a change of 4.1% among films, against a bar of 3.5% and 19% for predicting no change", "least_change_taken_as_resolved": "7%"}, "dielectric constant κ": {"bar": "missed, with an error in a change of 37% (45% among films), against a bar of 15% and 90% for predicting no change", "least_change_taken_as_resolved": "57%"}, "Tauc gap": {"bar": "missed, with an error in a change of 23%, against a bar of 9% and 39% for predicting no change", "least_change_taken_as_resolved": "26%"}, "mean bond length": {"bar": "missed, with an error in a change of 2.7% among films, against a bar of 2% and 22% for predicting no change", "least_change_taken_as_resolved": "4%"}, "mean coordination number": {"bar": "missed, with an error in a change of 13% (15% among films), against a bar of 10% and 69% for predicting no change", "least_change_taken_as_resolved": "17%"}}}, "atoms_in_the_cell": {"Bi": 11, "O": 67, "Ta": 17, "Ti": 4}, "density_g_per_cm3": 7.588, "youngs_modulus_gpa": 70.811, "mean_coordination": 5.5, "mean_bond_length_angstrom": 2.073, "formation_energy_ev_per_atom": -2.607, "static_dielectric_constant": 21.35, "refractive_index": 2.2, "tauc_gap_ev": 4.128, "bulk_modulus_gpa": 53.961, "shear_modulus_gpa": 27.633, "electronic_dielectric_constant": 4.607, "hse06_gap_between_levels_at_gamma_ev": 4.005, "failures": [], "structure_from_the_learned_potential": {"cubic_cell_side_angstrom": 11.448, "positions_angstrom": {"Bi": [[5.964, 1.145, 9.472], [0.044, 4.689, 4.293], [8.208, 9.714, 6.189], [2.707, 1.567, 11.276], [9.267, 2.906, 9.376], [10.526, 9.69, 3.365], [8.571, 9.114, 9.546], [3.619, 9.574, 6.668], [0.288, 11.373, 8.194], [4.711, 4.771, 9.771], [1.111, 4.767, 7.879]], "O": [[6.322, 9.274, 9.409], [2.125, 7.139, 2.979], [0.511, 2.551, 4.602], [4.085, 2.238, 9.689], [0.05, 11.177, 10.384], [7.303, 7.432, 4.224], [3.464, 10.933, 4.948], [6.333, 9.377, 0.961], [3.643, 4.77, 3.406], [1.391, 3.266, 0.191], [5.574, 5.632, 8.037], [7.411, 5.712, 6.078], [1.624, 5.483, 5.471], [4.606, 11.208, 10.652], [3.22, 2.531, 5.6], [5.59, 9.83, 3.651], [4.757, 7.174, 3.64], [11.209, 5.686, 0.549], [6.44, 5.843, 10.599], [8.553, 11.102, 10.613], [10.895, 8.086, 9.969], [5.252, 2.574, 3.569], [6.463, 6.908, 1.745], [4.58, 0.774, 7.585], [3.082, 3.815, 7.987], [6.386, 3.409, 9.115], [11.031, 4.024, 9.685], [9.017, 3.727, 4.308], [8.497, 7.859, 7.33], [1.203, 7.983, 0.453], [9.633, 6.333, 4.966], [8.829, 7.144, 0.13], [1.514, 9.333, 8.115], [3.832, 8.351, 11.119], [11.112, 6.822, 7.492], [10.548, 4.348, 6.283], [10.075, 0.52, 2.047], [8.588, 5.52, 2.305], [9.994, 9.306, 5.343], [9.068, 10.434, 7.966], [3.232, 9.605, 2.029], [7.706, 2.115, 2.408], [0.585, 11.179, 4.504], [8.652, 5.111, 8.213], [5.184, 0.463, 1.998], [10.273, 9.575, 0.72], [2.7, 0.903, 3.029], [6.237, 5.016, 3.958], [8.33, 9.561, 2.909], [5.439, 8.313, 6.218], [5.761, 3.441, 6.253], [10.219, 1.967, 11.188], [6.599, 1.817, 11.421], [9.442, 1.265, 4.777], [8.179, 2.858, 6.973], [1.848, 0.778, 6.671], [6.187, 4.36, 1.393], [1.842, 1.28, 9.056], [10.566, 1.909, 7.626], [4.317, 5.668, 5.653], [10.553, 3.277, 2.076], [8.878, 4.295, 11.266], [10.652, 7.622, 2.456], [2.689, 8.095, 5.541], [1.879, 6.438, 8.981], [4.14, 2.777, 0.892], [3.76, 6.187, 1.05]], "Ta": [[5.803, 2.263, 1.58], [1.728, 1.072, 4.716], [6.854, 4.366, 7.483], [2.759, 7.832, 1.339], [8.146, 5.42, 4.054], [5.036, 5.632, 2.331], [10.671, 7.612, 0.622], [6.768, 8.664, 2.771], [5.26, 9.501, 10.902], [10.1, 11.427, 0.112], [4.036, 10.924, 3.096], [4.526, 3.669, 4.834], [9.401, 2.034, 3.024], [3.131, 1.891, 7.734], [11.085, 3.832, 0.25], [9.409, 6.28, 6.892], [7.72, 5.624, 0.452]], "Ti": [[2.888, 6.591, 4.639], [5.768, 6.826, 5.364], [0.728, 7.82, 8.735], [9.722, 2.57, 6.144]]}}, "structure_relaxed_by_dft": {"cubic_cell_side_angstrom": 11.326, "positions_angstrom": {"Bi": [[5.966, 1.107, 9.323], [11.323, 4.713, 4.202], [8.192, 9.69, 6.068], [2.696, 1.472, 11.148], [9.114, 2.856, 9.283], [10.512, 9.54, 3.323], [8.5, 8.984, 9.402], [3.618, 9.55, 6.661], [0.246, 11.237, 8.12], [4.506, 4.701, 9.685], [1.059, 4.696, 7.786]], "O": [[6.22, 9.18, 9.194], [2.03, 7.008, 2.937], [0.356, 2.508, 4.579], [4.073, 2.195, 9.55], [0.13, 11.052, 10.341], [7.219, 7.337, 4.145], [3.433, 10.901, 4.913], [6.4, 9.316, 0.879], [3.56, 4.688, 3.374], [1.421, 3.207, 0.163], [5.458, 5.631, 7.968], [7.334, 5.672, 6.019], [1.584, 5.443, 5.463], [4.567, 11.086, 10.5], [3.121, 2.515, 5.539], [5.514, 9.729, 3.573], [4.665, 7.084, 3.582], [11.115, 5.628, 0.489], [6.286, 5.816, 10.477], [8.485, 11.004, 10.459], [10.733, 8.029, 9.833], [5.189, 2.487, 3.538], [6.356, 6.846, 1.706], [4.533, 0.708, 7.465], [3.108, 3.806, 7.884], [6.319, 3.392, 9.073], [10.917, 3.963, 9.552], [8.965, 3.691, 4.269], [8.42, 7.826, 7.262], [1.171, 7.941, 0.382], [9.552, 6.272, 4.891], [8.69, 7.1, 0.098], [1.585, 9.217, 8.046], [3.817, 8.241, 11.009], [11.048, 6.742, 7.437], [10.413, 4.35, 6.26], [10.053, 0.482, 2.08], [8.505, 5.46, 2.247], [9.977, 9.1, 5.309], [9.077, 10.379, 7.867], [3.13, 9.474, 2.042], [7.653, 2.059, 2.388], [0.546, 11.027, 4.539], [8.549, 5.102, 8.18], [5.076, 0.438, 1.899], [10.14, 9.451, 0.745], [2.576, 0.912, 2.954], [6.144, 4.914, 3.931], [8.284, 9.511, 2.964], [5.438, 8.287, 6.156], [5.662, 3.376, 6.259], [10.105, 1.947, 11.109], [6.602, 1.763, 11.283], [9.263, 1.191, 4.783], [8.095, 2.862, 6.927], [1.816, 0.753, 6.632], [6.156, 4.297, 1.39], [1.804, 1.327, 8.986], [10.464, 1.868, 7.548], [4.263, 5.613, 5.608], [10.479, 3.262, 2.084], [8.769, 4.237, 11.105], [10.54, 7.457, 2.443], [2.686, 8.066, 5.475], [1.894, 6.323, 8.968], [4.13, 2.792, 0.822], [3.67, 6.046, 0.986]], "Ta": [[5.772, 2.226, 1.543], [1.665, 1.083, 4.677], [6.746, 4.373, 7.47], [2.698, 7.717, 1.308], [8.04, 5.382, 3.99], [4.942, 5.55, 2.293], [10.535, 7.503, 0.603], [6.728, 8.616, 2.695], [5.242, 9.382, 10.742], [10.008, 11.299, 0.133], [3.941, 10.829, 3.058], [4.487, 3.624, 4.797], [9.34, 1.988, 3.038], [3.116, 1.878, 7.653], [10.998, 3.766, 0.238], [9.328, 6.226, 6.831], [7.592, 5.56, 0.409]], "Ti": [[2.828, 6.545, 4.604], [5.702, 6.785, 5.322], [0.785, 7.727, 8.697], [9.624, 2.55, 6.081]]}}, "run_times": ["r²SCAN response to a field in our DFT code, 8 runs (99 to 103 atoms): 44 to 66 s each on one H100.", "r²SCAN+rVV10 relaxation in our DFT code, 4 runs (99 to 103 atoms): 78 to 154 s each on 8 vCPUs (AMD EPYC, Intel Xeon).", "r²SCAN+rVV10 force constants in our DFT code, along moves proposed by the learned potential PET-MAD-S 1.6, 4 runs (99 to 103 atoms): 182 to 246 s each on 8 vCPUs (AMD EPYC)."]}